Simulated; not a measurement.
{"formula": "Nd2NCl3", "space_group": "Pbcn", "property": "elastic stiffness", "method": {"name": "r²SCAN, from the stresses under strains of about 1% with the atoms relaxed, at 0 K", "program": "our DFT code", "known_error": "In our tests of r²SCAN on semiconductors and insulators without moments, the bulk modulus was typically 6% from the measured one (167 crystals), and the shear modulus 4%, mostly too high (57)."}, "notes": ["The constants are the independent ones, in Voigt's notation, with x along a and y in the plane of a and b.", "The first three moduli are a polycrystal's, as Hill's means of Reuss's and Voigt's bounds, and they give the sound speeds and the Debye temperature. The hydrostatic bulk modulus is a single crystal's, in the limit of zero pressure. The minimum conductivity is Cahill's estimate of what vibrations alone would carry in the same solid fully disordered, at high temperature, and isn't the crystal's.", "An elastically stable crystal can still have unstable vibrations.", "With 4f held in the core, any softening from those electrons' order or their response to a strain is left out. In our tests on 19 such crystals of trivalent lanthanides, eight of them elements, the bulk modulus was typically 4% from the measured one.", "The remaining notes are on the crystal's structure and ground state.", "Nd is calculated as trivalent, with its 4f electrons held in the core, so their moment and levels are left out. Its PAW file is pslibrary's, regenerated with an added f projector that was set by agreement with VASP.", "The gap in r²SCAN is usually too narrow, but the 4f levels that are left out, above all Pr's and Tb's, can really lie inside a wide gap, and make the real one narrower still."], "caution": "The crystal's structure or ground state is in some doubt; see the notes after the results.", "structure": {"cell": {"a": 13.475, "b": 6.88, "c": 6.273}, "sites": [["Nd", "8d", 0.0921, 0.1759, 0.0058], ["N", "4c", 0, 0.9925, 0.25], ["Cl", "4c", 0, 0.5017, 0.25], ["Cl", "8d", 0.2173, 0.1418, 0.3991]], "relaxed_in": "r²SCAN", "starting_structure": "a calculated one from the Materials Project"}, "values": {"bulk_modulus_GPa": 55.9, "shear_modulus_GPa": 24.2, "young_modulus_GPa": 63.4, "poisson_ratio": 0.31, "elastically_stable": true, "elastic_constants_GPa": {"C11": 98.8, "C12": 43.2, "C13": 36.1, "C22": 96.2, "C23": 21.9, "C33": 107, "C44": 11.9, "C55": 18.1, "C66": 35.9}, "density_g_per_cm3": 4.67, "hydrostatic_bulk_modulus_GPa": 55.7, "bulk_modulus_bounds_GPa": [55.7, 56.0], "shear_modulus_bounds_GPa": [21.8, 26.6], "universal_anisotropy_index": 1.1, "bulk_over_shear_modulus": 2.31, "young_moduli_along_x_y_z_GPa": [72.6, 76.9, 93.3], "linear_compressibilities_along_x_y_z_per_TPa": [4.85, 6.78, 6.32], "longitudinal_sound_speed_km_per_s": 4.34, "transverse_sound_speed_km_per_s": 2.27, "mean_sound_speed_km_per_s": 2.54, "debye_temperature_K": 262, "minimum_lattice_thermal_conductivity_W_per_m_K": 0.59}, "ground_state": {"method": "r²SCAN", "program": "our DFT code", "energy_above_hull_meV_per_atom": 0, "magnetic_order_without_4f_moments": "none"}, "notes_on_the_results": {"notes": ["The remaining notes are on the crystal's structure and ground state.", "Learned potentials relaxed some other structures of this formula and put them higher, and DFT didn't calculate them, so one may still be lower."]}, "run_times": {"this_property": ["Our DFT code, r²SCAN relaxation in a fixed cell for the elastic constants, 7 runs (24 atoms, 48 k-points): from 24 s (4 steps) to 48 s (5 steps) on 16 vCPUs (AMD EPYC), summing to 4.2 min."]}}